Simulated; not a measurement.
{"formula": "V2WRu", "space_group": "P4/mmm", "property": "Mössbauer parameters", "of": {"nucleus": "99Ru"}, "method": {"name": "r²SCAN", "program": "dft", "known_error": "In our tests its isomer shifts missed 11 measured ones by 0.06 mm/s on average, of a range of 1.9."}, "notes": ["The parameters are for atoms at rest. Velocities are for the γ ray of 89.4 keV. The coupling is eQVzz, for the excited level's tabulated quadrupole moment Q of +231 mb (Stone, IAEA, INDC(NDS)-0833, 2021).", "The isomer shift is against Ru metal, from the density at the nucleus by a straight line that is fitted to the measured shifts of 11 sites. Four of those are complex ions, which we calculated in salts of our own choice. We haven't compared this nucleus's calculated couplings with measured ones.", "Spin–orbit coupling is left out, which can move the gradients at and beside W. In our tests it moved some heavy elements' by next to nothing, and Bi's in Bi₂Se₃ by over half."], "values": {"sites": {"Ru": {"isomer_shift_mm_per_s": 0.11, "quadrupole_coupling_mm_per_s": 0.51, "Vzz_1e21_V_per_m2": 6.55, "asymmetry": 0, "Vzz_axis": "along c"}}}, "structure": {"cell": {"a": 4.287, "c": 3.015}, "sites": [["V", "2e", 0, 0.5, 0.5], ["W", "1a", 0, 0, 0], ["Ru", "1c", 0.5, 0.5, 0]], "relaxed_in": "r²SCAN", "starting_structure": "a calculated one from the Alexandria database"}, "ground_state": {"method": "r²SCAN", "program": "dft", "energy_above_hull_meV_per_atom": 19, "magnetic_order": "none"}, "notes_on_the_results": {"notes": ["By Löwdin's projections, Ru's d orbitals hold 7.30 electrons, and dxy + dx²−y² − (dxz + dyz)/2 − dz² is +0.04, with z along the axis of Vzz. These counts move charge from anions to cations, so they compare only between sites with like neighbours, and to about 0.03 electron. A positive imbalance makes Vzz more positive, but uneven p orbitals, which aren't counted, often outweigh it."]}, "run_times": {"this_property": ["r²SCAN single point with electric field gradients (4 atoms, 17,576 k-points): 22 s on 16 vCPUs (Intel Xeon).", "r²SCAN single point with electric field gradients (4 atoms, 7,056 k-points): 35 s on 4 vCPUs (Intel Xeon).", "r²SCAN single point (4 atoms, 3,630 k-points): 15 s on 4 vCPUs (AMD EPYC).", "Together these used 9.2 vCPU-minutes."]}}